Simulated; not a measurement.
{"formula": "WAl4", "space_group": "Cm", "property": "orbital make-up of the electronic states", "method": {"name": "r²SCAN, with Löwdin's projections of the states", "program": "our DFT code", "known_error": "In our tests on 61 crystals, our DFT code and VASP agreed within 0.05 eV on a centre and 1 point on a share nine times in ten, but another choice of orbitals often changes a share by 10 to 60% of itself, and typically moves a centre by 0.1 eV, or by 0.3 for an early metal's d and 0.7 for a metal's p."}, "notes": ["Our DFT code projects the states on free atoms' orbitals, made orthogonal by Löwdin's method, and our own script averages over energy, so counts and shares are approximate.", "A shell's centre is the mean energy of the middle 80% of its filled states, over all its element's atoms, and its marks are the means around their 10% and 90% points. Its count includes its share of the bonds, so a formally empty shell has one too.", "Energies are from the Fermi level, and states are counted down to −17 eV. A shell may have gaps between its marks, so its centre is a mean and needn't be a level. Weight in a distant band can pull a mark far out, and the centre too.", "Densities of states are of both spins, and are converged to about 5%, except beside narrow peaks and in dips. Those at the Fermi level are averaged over about 0.1 eV, so beside a steep edge they take in its tail.", "The rest of the states lies in shells that aren't named, such as most elements' outer s, or in no orbital, as between the atoms. Most metals' empty p shells aren't projected on, so their neighbours' counts and shares take in part of that weight.", "These states are calculated without spin–orbit coupling, which would split W 5d."], "structure": {"cell": {"a": 5.242, "b": 17.69, "c": 5.201, "beta": 99.76}, "sites": [["W", "2a", 0, 0, 0], ["W", "4b", 0.1609, 0.3634, 0.6635], ["Al", "2a", 0.4861, 0, 0.8404], ["Al", "2a", 0.8431, 0, 0.4791], ["Al", "4b", 0.1749, 0.1181, 0.7761], ["Al", "4b", 0.2984, 0.234, 0.4131], ["Al", "4b", 0.3167, 0.3753, 0.1874], ["Al", "4b", 0.336, 0.0769, 0.3028], ["Al", "4b", 0.4674, 0.2497, 0.9214]], "relaxed_in": "r²SCAN", "starting_structure": "a calculated one from the Materials Project"}, "values": {"filled_shells": {"W 5d": {"electrons_per_atom": 5.5, "centre_eV": -2.09, "lower_mark_eV": -4.9, "upper_mark_eV": -0.5}, "Al 3p": {"electrons_per_atom": 2.1, "centre_eV": -3.85, "lower_mark_eV": -8.1, "upper_mark_eV": -0.9}}, "states_at_the_fermi_level_per_eV_per_atom": 0.33, "mean_states_per_eV_per_atom_in_ranges_from_the_fermi_level": {"−1.5 to 0 eV": 0.56, "−0.3 to 0 eV": 0.42, "0 to 0.3 eV": 0.19, "0 to 1.5 eV": 0.23}, "shares_at_the_fermi_level_percent": {"W 5d": 56, "Al 3p": 32, "the rest": 12}, "states_at_the_fermi_level_per_eV_per_atom_of_its_element": {"W 5d": 0.93, "Al 3p": 0.13}}, "ground_state": {"method": "r²SCAN", "program": "our DFT code", "energy_above_hull_meV_per_atom": 34, "magnetic_order": "none"}, "notes_on_the_results": {"notes": ["Within 1.5 eV of the Fermi level the density of states, per eV and atom and averaged over about 0.1 eV, is highest (0.80) at −1.05 eV. Within 1.5 eV of the Fermi level it is lowest (0.094) at +0.35 eV."]}, "run_times": {"this_property": ["Our DFT code, r²SCAN single point with density of states (15 atoms, 7×7×7 k-mesh, 13×13×13 k-mesh for the density of states): 2.5 min on 16 vCPUs (AMD EPYC)."]}}